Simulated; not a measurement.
{"formula": "CrRh3Ir12", "space_group": "P4/mmm", "property": "Mössbauer parameters", "of": {"nucleus": "193Ir"}, "method": {"name": "r²SCAN", "program": "dft", "known_error": "These runs use the DFT code's usual PAW data, as the ground state did."}, "notes": ["The hyperfine field rests on the calculated magnetic order, leaves out its orbital and dipolar parts, which can be as large, and isn't given as a value. It has hardly been tested at this nucleus, and may be several times off.", "Spin–orbit coupling is left out, which can move the gradients at and beside Ir. In our tests it moved some heavy elements' by next to nothing, and Bi's in Bi₂Se₃ by over half.", "The gradients are those of the magnetic state, whose order, uneven filling of the orbitals or slight distortion can give a site a gradient or an asymmetry that the structure's symmetry forbids.", "The remaining notes are on the crystal's structure and ground state.", "r²SCAN puts the magnetic metals Cr, Fe and Co too low in energy beside many of their compounds, so one that has been made can seem unstable, most of all where that element is among its competing phases.", "r²SCAN can give a metal moments that are too large, or that the real one lacks, and can choose the wrong order."], "caution": "Some of these results are doubtful; see the notes after them.", "structure": {"cell": {"a": 3.826, "c": 15.307}, "sites": [["Cr", "1a", 0, 0, 0], ["Rh", "1b", 0, 0, 0.5], ["Rh", "2g", 0, 0, 0.2515], ["Ir", "1c", 0.5, 0.5, 0], ["Ir", "1d", 0.5, 0.5, 0.5], ["Ir", "2h", 0.5, 0.5, 0.2484], ["Ir", "4i", 0, 0.5, 0.1228], ["Ir", "4i", 0, 0.5, 0.3745]], "relaxed_in": "r²SCAN", "starting_structure": "a calculated one from the Alexandria database"}, "values": {"sites": {"Ir1": {"isomer_shift_mm_per_s": 0.63, "quadrupole_splitting_mm_per_s": -1.17, "Vzz_1e21_V_per_m2": -7.56, "asymmetry": 0, "Vzz_axis": "along c", "contact_hyperfine_field_T": null}, "Ir2": {"isomer_shift_mm_per_s": 0.25, "quadrupole_splitting_mm_per_s": -0.4, "Vzz_1e21_V_per_m2": -2.61, "asymmetry": 0, "Vzz_axis": "along c", "contact_hyperfine_field_T": null}, "Ir3": {"isomer_shift_mm_per_s": 0.25, "quadrupole_splitting_mm_per_s": -0.15, "contact_hyperfine_field_T": null}, "Ir4": {"isomer_shift_mm_per_s": 0.43, "quadrupole_splitting_mm_per_s": -0.47, "Vzz_1e21_V_per_m2": -3.07, "asymmetry": 0.01, "Vzz_axis": "at right angles to c", "contact_hyperfine_field_T": null}, "Ir5": {"isomer_shift_mm_per_s": 0.28, "quadrupole_splitting_mm_per_s": -0.25, "Vzz_1e21_V_per_m2": -1.64, "asymmetry": 0.0, "Vzz_axis": "at right angles to c", "contact_hyperfine_field_T": null}}, "mean_isomer_shift_mm_per_s": 0.35}, "ground_state": {"method": "r²SCAN", "program": "dft", "energy_above_hull_meV_per_atom": 16, "magnetic_order": "antiferromagnetic"}, "notes_on_the_results": {"notes": ["The parameters are for atoms at rest. Velocities are for the γ ray of 73 keV. The splitting has the sign of eQVzz, for the ground level's tabulated quadrupole moment Q of +751 mb (Stone, IAEA, INDC(NDS)-0833, 2021). A site's number counts its element's sites in the structure's order.", "At Ir1 the calculation gives a contact hyperfine field of size 31.8 T.", "At Ir2 the calculation gives a contact hyperfine field of zero.", "At Ir3, a coarser mesh of k-points changes the quadrupole splitting by 0.04 mm/s.", "So its gradient, in 10²¹ V/m², isn't given as a value: Vzz = −1.00 along c and η = 0.", "At Ir3 the calculation gives a contact hyperfine field of size 0.5 T.", "At Ir4, a coarser mesh of k-points changes the quadrupole splitting by 0.08 mm/s.", "At Ir4 the calculation gives a contact hyperfine field of size 22.5 T.", "At Ir5, a coarser mesh of k-points changes the quadrupole splitting by 0.03 mm/s.", "At Ir5 the calculation gives a contact hyperfine field of size 4.1 T.", "By Löwdin's projections in the DFT code, Ir1's d orbitals hold 7.85 electrons, and dxy + dx²−y² − (dxz + dyz)/2 − dz² is +0.05, with z along the axis of Vzz; Ir2's d orbitals hold 7.85 electrons, and dxy + dx²−y² − (dxz + dyz)/2 − dz² is +0.02, with z along the axis of Vzz; Ir4's d orbitals hold 7.87 electrons, and dxy + dx²−y² − (dxz + dyz)/2 − dz² is +0.06, with z along the axis of Vzz. These counts move charge from anions to cations, so they compare only between sites with like neighbours, and to about 0.03 electron. A positive imbalance makes Vzz more positive, but uneven p orbitals, which aren't counted, often outweigh it.", "The isomer shift is against Ir metal, from the density at the nucleus by a straight line that is fitted to the measured shifts of 7 sites. So few sites make the known error itself unsure, and five of them are complex ions, which we calculated in salts of our own choice."]}, "run_times": {"this_property": ["r²SCAN single point with electric field gradients (32 atoms, 242 k-points, spin-polarised): 3.1 min on 16 vCPUs (Intel Xeon).", "r²SCAN single point with electric field gradients on a coarser k-mesh as a check, 3 runs (32 atoms, 128 k-points, spin-polarised): 58 s to 1.9 min each on 16 vCPUs (Intel Xeon), summing to 4.4 min.", "r²SCAN search for the lowest filling of the orbitals with electric field gradients on a coarser k-mesh as a check (32 atoms, 128 k-points, spin-polarised): 7.6 min on 16 vCPUs (Intel Xeon).", "r²SCAN single point (32 atoms, 576 k-points, spin-polarised): 6.7 min on 16 vCPUs (Intel Xeon).", "Together these used 5.8 vCPU-hours."]}}